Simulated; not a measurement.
{"formula": "C22H24CuN6O10", "space_group": "P-1", "property": "band gap and magnetic moments under pressure", "method": {"name": "r²SCAN+rVV10, from cells of slightly less and more volume with the shape and atoms relaxed, at 0 K", "program": "dft", "known_error": "In our tests of r²SCAN on nine mostly stiff crystals without moments, the gap's dE/d ln V was on average 1.0 eV from the measured one and its dE/dP 7 meV per GPa, though a soft crystal's error per GPa can be many times that, and those tests say nothing of a magnet's slopes."}, "notes": ["Its molecules, chains or layers are only weakly bound to one another, so the modulus, and any slope per GPa, is rough.", "The remaining notes are on the crystal's structure and ground state.", "r²SCAN binds monovalent Cu in oxides too weakly against divalent Cu and the metal, by about 0.1 eV for each Cu atom in our test against measurement. So it makes Cu₂O unstable against CuO and Cu, though the real one is stable.", "Without a U, the gap in r²SCAN+rVV10 of a compound with moments on an open d shell can be several times too narrow.", "r²SCAN+rVV10 can choose the wrong magnetic order, or give one to a crystal that really has none."], "caution": "Some of these results are doubtful; see the notes after them.", "structure": {"cell": {"a": 6.942, "b": 8.11, "c": 10.797, "alpha": 90.95, "beta": 94.06, "gamma": 103.02}, "sites": [["N", "2i", 0.0167, 0.3498, 0.2904], ["N", "2i", 0.1834, 0.8667, 0.0694], ["N", "2i", 0.206, 0.5667, 0.3874], ["H", "2i", 0.0364, 0.7723, 0.7483], ["H", "2i", 0.027, 0.634, 1.0034], ["H", "2i", 0.0779, 0.8285, 0.4803], ["H", "2i", 0.0395, 0.8702, 0.3214], ["H", "2i", 0.162, 0.2295, 0.5962], ["H", "2i", 0.2454, 0.5554, 0.7389], ["H", "2i", 0.3133, 0.3417, 0.3571], ["H", "2i", 0.3007, 0.4874, 0.0739], ["H", "2i", 0.3289, 0.6467, 0.4362], ["H", "2i", 0.4302, 0.1318, 0.5438], ["H", "2i", 0.3918, 0.3375, 0.8178], ["H", "2i", 0.4526, 0.8416, 0.5741], ["Cu", "1a", 0, 0, 0], ["C", "2i", -0.0055, 0.7785, 0.393], ["C", "2i", 0.0275, 0.6097, 0.3591], ["C", "2i", 0.0927, 0.5291, 0.7021], ["C", "2i", 0.1651, 0.7009, 0.0517], ["C", "2i", 0.1968, 0.4097, 0.345], ["C", "2i", 0.3164, 0.6224, 0.0902], ["C", "2i", 0.3126, 0.0033, 0.7552], ["C", "2i", 0.3493, 0.9631, 0.1269], ["C", "2i", 0.3553, 0.1505, 0.1293], ["C", "2i", 0.4873, 0.7202, 0.1515], ["C", "2i", 0.5048, 0.8933, 0.1728], ["O", "2i", 0.158, 0.9594, 0.811], ["O", "2i", 0.2061, 0.1911, 0.0707], ["O", "2i", 0.3245, 0.9767, 0.6412], ["O", "2i", 0.4879, 0.2194, 0.4865], ["O", "2i", 0.4981, 0.2508, 0.183]], "relaxed_in": "r²SCAN+rVV10", "starting_structure": "a measured one from the Crystallography Open Database"}, "values": {"gap_slope_with_pressure_meV_per_GPa": 4.1, "gap_slope_with_log_volume_eV": -0.07, "least_direct_gap_slope_with_log_volume_eV": 3.43, "log_moment_slope_with_log_volume": null, "hydrostatic_bulk_modulus_GPa": 17.5}, "ground_state": {"method": "r²SCAN+rVV10", "program": "dft", "energy_above_hull_meV_per_atom": 180, "band_gap_eV": 1.9, "magnetic_order": "ferromagnetic", "kind_of_order_is_decided_in_this_method": false}, "notes_on_the_results": {"notes": ["With 2% less and more volume (steps of 0.02 in ln V), and the shape and atoms relaxed, in the same magnetic order, the pressure changes by +0.38 and −0.32 GPa, which is a bulk modulus of 17.5 GPa. Each 1% of volume changes a by 0.19%, b by 0.30% and c by 0.49%, and the angles too.", "The r²SCAN+rVV10 gap changes by +1 meV when squeezed and by −2 meV when stretched, so dE/d ln V is −0.07 eV and dE/dP is 4.1 meV per GPa.", "The least direct gap changes by −67 meV when squeezed and by +70 meV when stretched, so its dE/d ln V is 3.43 eV and its dE/dP is −195.2 meV per GPa.", "The moments are too weak for a slope, at 0.019 μB per atom. From the squeezed cell to the stretched one, the integral of the spin density's size is 0.019, 0.019 and 0.019 μB per atom.", "A slope of under 1 eV in the volume is within the method's error, so even its sign is unsure.", "The remaining notes are on the crystal's structure and ground state.", "The magnetic order is undecided, since the lowest states are too close to rank with confidence."]}, "run_times": {"this_property": ["r²SCAN+rVV10 relaxation in a fixed cell, 11 runs (63 atoms, 72 k-points, spin-polarised): from 68 s (1 step) to 3.8 min (10 steps) on 16 vCPUs, summing to 29 min.", "r²SCAN+rVV10 single point with band energies, 3 runs (63 atoms, 72 k-points, bands at 52 k-points, spin-polarised): 60 to 73 s each on 16 vCPUs (AMD EPYC), summing to 3.3 min.", "Together these used 8.5 vCPU-hours."]}}